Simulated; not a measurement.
{"formula": "Mg4MnN4", "space_group": "P-1", "property": "magnetic ordering temperature, exchange couplings and magnons", "method": {"name": "r²SCAN fit to collinear orders' energies, with a classical Monte Carlo", "program": "The DFT code and UppASD 6.0.2", "known_error": "On insulators in our tests, it came within a quarter of the measured ordering temperature for 8 of 17, and was mostly too high."}, "notes": ["These values belong to the calculated collinear order, which may well not be the real one, and another order would have others.", "The couplings are from the energies of collinear orders, with the relaxed crystal held. 25 runs were made, in cells of up to 36 atoms. The k-meshes have 48 to 120 points.", "The Curie–Weiss temperature is much rougher than an ordering temperature, and can have the wrong sign where couplings compete.", "A coupling's neighbours are the number of such pairs that an atom of its first site has, on average.", "With the same couplings, quantum spins S would have mean-field and Curie–Weiss temperatures (S + 1)/S times as large as these classical ones.", "For Cr, Mn, Fe and Ni, r²SCAN's couplings are about 1.2 to 2.2 times too strong (judging by Alaei et al., arXiv:2504.15764). Classical spins order too low, which partly hides that in the temperature.", "The remaining notes are on the crystal's structure and ground state.", "r²SCAN can choose the wrong magnetic order, or give one to a crystal that really has none."], "caution": "Some of these results are doubtful; see the notes after them.", "values": {"neel_temperature_K": null, "mean_field_temperature_K": null, "curie_weiss_temperature_K": -25, "model_keeps_the_order": null, "magnon_bandwidth_meV": null, "mean_spins_with_what_they_induce_μB": {"Mn": 3.0}, "chief_couplings": [{"pair": "Mn–Mn", "distance_Å": 4.57, "neighbours": 1, "spins": "opposed", "J_meV": -1.7}, {"pair": "Mn–Mn", "distance_Å": 4.83, "neighbours": 1, "spins": "opposed", "J_meV": -3.7}, {"pair": "Mn–Mn", "distance_Å": 4.83, "neighbours": 1, "spins": "opposed", "J_meV": -2.2}, {"pair": "Mn–Mn", "distance_Å": 5.12, "neighbours": 1, "spins": "opposed", "J_meV": 3.3}, {"pair": "Mn–Mn", "distance_Å": 5.24, "neighbours": 1, "spins": "opposed", "J_meV": 1.6}, {"pair": "Mn–Mn", "distance_Å": 5.28, "neighbours": 2, "spins": "parallel", "J_meV": 0.5}, {"pair": "Mn–Mn", "distance_Å": 5.35, "neighbours": 2, "spins": "parallel", "J_meV": 2.7}, {"pair": "Mn–Mn", "distance_Å": 6.05, "neighbours": 1, "spins": "opposed", "J_meV": -1.1}, {"pair": "Mn–Mn", "distance_Å": 6.05, "neighbours": 2, "spins": "parallel", "J_meV": 0.7}, {"pair": "Mn–Mn", "distance_Å": 6.53, "neighbours": 1, "spins": "opposed", "J_meV": -11.5}, {"pair": "Mn–Mn", "distance_Å": 6.67, "neighbours": 1, "spins": "opposed", "J_meV": 0.9}]}, "structure": {"cell": {"a": 5.278, "b": 5.355, "c": 8.112, "alpha": 73.09, "beta": 83.66, "gamma": 69.48}, "sites": [["Mg", "2i", 0.2159, 0.3405, 0.294], ["Mg", "2i", 0.2424, 0.5558, 0.9199], ["Mg", "2i", 0.2402, 0.9784, 0.0847], ["Mg", "2i", 0.2529, 0.752, 0.4947], ["Mn", "2i", 0.233, 0.1047, 0.7287], ["N", "2i", 0.0149, 0.2997, 0.879], ["N", "2i", 0.016, 0.9106, 0.6983], ["N", "2i", 0.3243, 0.327, 0.5333], ["N", "2i", 0.4906, 0.8051, 0.8892]], "relaxed_in": "r²SCAN", "starting_structure": "a calculated one from the Materials Project"}, "ground_state": {"method": "r²SCAN", "program": "dft", "energy_above_hull_meV_per_atom": 126, "magnetic_order": "antiferromagnetic"}, "notes_on_the_results": {"notes": ["They are fitted to E = −Σ J e·e over pairs of unit vectors, so a positive J favours parallel spins. There are 14 couplings, out to 9.2 Å, which take in those of longer bonds. Of the couplings, 3 are too small to tell from none, and taken as none. The fit has no separate term for 10 bonds within that reach, the shortest at 7.72 Å, so their couplings are either missing or taken in by others. The fit misses the energies by 0.52 meV per spin, where those energies span 26 meV per spin. So large a misfit could hide weak couplings that matter, so the results are rough.", "All of one atom's couplings add up to: Mn +22.1 meV. In such a sum each counts as positive where it favours this order. In the model, parallel spins lie 14 meV per spin above this order, with the structure held.", "Cooled in UppASD, the model ends in a spiral or canted state, 0.14 meV per spin below this order. That gain is 1.3% of the cooled state's energy. In that state the Mn–Mn pairs at 5.12 Å that are opposed in this order have a mean cosine of −0.34, and the Mn–Mn pairs at 5.35 Å that are parallel in this order have a mean cosine of +0.62. The gain is under twice what the fit misses its own energies by, so it doesn't show which state is really lower.", "In a classical Monte Carlo (UppASD) the cooled state orders at 43 K, against 86 K in mean field. Since that state isn't the collinear order that was calculated, neither of its temperatures is given as a value.", "The remaining notes are on the crystal's structure and ground state.", "Without a U, the gap in r²SCAN of a compound with moments on an open d shell can be several times too narrow."]}, "run_times": {"this_property": ["r²SCAN single point, 25 runs (spin-polarised): from 13 s (18 atoms, 120 k-points) to 37 s (36 atoms, 48 k-points) on 16 vCPUs (AMD EPYC), summing to 8.3 min.", "UppASD, classical Heisenberg Monte Carlo temperature scan with the model's ground state (2 spins and 14 couplings per cell, supercells of some thousands of spins): 4.2 min on 16 vCPUs (AMD EPYC).", "Together these used 3.3 vCPU-hours."]}}